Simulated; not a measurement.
{"material": "amorphous SiO₂/largely crystalline HfO₂ with an oxide layer of 75% Rb and 25% Mg", "family": "dipole layers between amorphous silica and largely crystalline hafnia", "design": {"dopant": "Rb", "codopant": "Mg", "share": 25}, "added_cations_1e14_per_cm2": {"Mg": 1.81, "Rb": 5.44}, "method": "Learned potentials made this structure. NEP89 quenched the two films, and PET-MAD relaxed them, and then, with every mass set to 25 u, melted the middle of the stack at 5000 K, held it at 3200 K for 4.5 ps, cooled it to 1400 K in 9 ps and then to 100 K, and relaxed it. r²SCAN at 500 eV (PAW, Γ point, dipole correction) then relaxed it for up to 12 steps, towards 0.12 eV/Å. Atoms tagged 0 stayed where the potentials put them, and those tagged 2 moved as one body. The undoped stacks' and crystalline oxides' values were calculated beforehand in the DFT code, with the same PAW files. A threshold shift is the vacuum step of a blank, which is the same stack with a layer of HfO₂, less this stack's.", "check_against_measurements": "This method missed its check: for six elements, differences between mean shifts were 0.32 V off, where 0.25 was allowed and predicting no change gives 0.44. That supports a large change's direction, and not its size. The other quantities are unchecked. No measured shift was compared for Rb.", "limits": "There is no silicon channel, gate metal or fixed charge, and the layer was put at the interface by hand. The potentials have no explicit long-range electrostatics. PET-MAD's energies favour large dipoles more than r²SCAN's do, so it probably exaggerates differences between layers. The slab's free faces can set its gap. The melt's height is fixed by an assumed volume for each oxide, which the added thickness mostly repeats.", "note": "This is one small glass. Its step scatters from glass to glass by 0.6 to 1.2 V, depending on the layer, so only the mean of many is a prediction. A state's shares are as the DFT code divides it among the atoms, and another division would give other shares.", "zero_of_the_shifts": "The blank only adds HfO₂ to HfO₂, which should shift nothing, yet its vacuum step lies 0.26 ± 0.05 V from that of the stack with no layer, for an unknown cause. So the zero of these shifts is unsure by about that much, and those from the blank were mostly more negative than the measured ones.", "threshold_shift_of_all_cells_V": {"mean": -1.719, "standard_error": 0.12, "cells": 122, "mean_from_the_stack_with_no_layer": -1.463}, "r2SCAN": {"vacuum_step_hafnia_less_silica_eV": 0.579, "slab_gap_eV": 3.079, "highest_filled_state_shares": {"O": 0.93, "Si": 0.0, "Hf": 0.04, "Mg": 0.01, "Rb": 0.01}, "lowest_empty_state_shares": {"O": 0.68, "Si": 0.27, "Hf": 0.0, "Mg": 0.01, "Rb": 0.03}, "threshold_shift_V": -2.582, "largest_force_left_eV_per_angstrom": 0.114, "dopants": {"Mg": {"effective_coordination_number": 3.92, "oxygen_bond_angstrom": 1.974, "share_of_its_oxygens_on_Si": 0.62, "share_of_its_oxygens_on_Hf": 0.38}, "Rb": {"effective_coordination_number": 5.6, "oxygen_bond_angstrom": 2.913, "share_of_its_oxygens_on_Si": 0.69, "share_of_its_oxygens_on_Hf": 0.34}}, "Si_O_Si_bridges": 43, "oxygens_on_one_Si": 9, "O_O_bonds": 0}, "structure_from_the_learned_potentials": {"cell_angstrom": [10.5, 10.5, 30.0], "elements": "O O Si O Si Si Si O O O O Si O O O O O O O Si O Si O Si O Si Si O O Si O Si O O O O O Si O O Si O Si Si O O Si O O O O Si Si O O O Si O Si O O O O O O O O Si O Si Si O Hf O O Hf O Hf O O Hf O Hf O O O O O Hf Hf O O Hf O O O O Hf O O Hf O O O O O O O Hf Hf O O O O Hf O Hf O Hf Hf O O Hf Hf Hf O O Hf O O Hf O Hf O O O O Hf O Hf O O O O O Mg Rb O Rb Rb Rb O O Rb Rb O Mg", "tags": "0111000110110110100101010110110110111100010001011111101100011000100111012211111112222121122112112121121111221221212222211222112122222111221121211111111111111", "positions_angstrom": [[1.367, 3.552, 9.34], [0.619, 4.808, 11.606], [6.978, 4.671, 9.814], [3.548, 0.138, 15.657], [2.68, 0.043, 7.545], [1.785, 3.06, 7.844], [7.221, 2.867, 6.229], [4.416, 9.69, 13.312], [4.884, 7.037, 12.837], [1.906, 1.447, 7.777], [6.339, 9.183, 11.677], [4.902, 8.518, 12.288], [5.672, 4.278, 8.932], [0.511, 10.484, 11.972], [1.997, 1.111, 13.883], [3.459, 10.0, 8.891], [1.342, 2.364, 11.708], [0.466, 3.497, 6.919], [2.461, 7.602, 8.871], [0.811, 1.327, 12.831], [6.526, 1.433, 5.828], [9.333, 7.537, 12.617], [8.234, 2.994, 7.581], [7.582, 9.797, 10.877], [9.153, 5.465, 6.851], [2.353, 1.246, 15.498], [9.306, 2.881, 14.571], [6.089, 9.77, 7.062], [8.204, 0.767, 11.153], [4.932, 10.323, 14.772], [8.081, 5.749, 9.17], [0.102, 9.176, 11.19], [5.307, 3.985, 13.769], [5.876, 3.805, 6.442], [1.017, 0.717, 16.358], [8.905, 8.807, 11.294], [6.474, 2.261, 12.169], [1.728, 3.788, 10.944], [10.291, 7.312, 8.164], [7.688, 7.738, 7.639], [4.943, 3.433, 7.752], [9.78, 2.736, 16.108], [8.811, 6.591, 7.972], [9.366, 3.856, 6.699], [3.839, 0.305, 6.397], [3.831, 8.599, 11.019], [5.399, 0.698, 6.794], [3.19, 4.25, 11.346], [8.952, 6.034, 12.17], [7.68, 2.87, 14.452], [8.823, 7.978, 13.992], [9.707, 4.623, 12.364], [7.811, 2.354, 11.264], [5.242, 8.067, 8.852], [8.975, 3.268, 11.915], [9.986, 1.686, 13.693], [3.756, 8.474, 9.423], [8.5, 3.417, 5.309], [6.584, 8.789, 8.229], [5.519, 1.339, 14.396], [9.883, 4.319, 13.98], [1.533, 9.385, 7.248], [3.312, 3.668, 7.542], [7.314, 9.8, 9.278], [7.565, 3.126, 9.916], [0.505, 9.265, 9.641], [5.182, 1.82, 7.984], [10.217, 1.47, 17.077], [6.484, 5.218, 11.195], [6.184, 2.665, 13.723], [1.046, 8.33, 8.427], [0.388, 7.846, 12.077], [8.434, 9.648, 23.156], [4.936, 0.584, 24.684], [4.985, 6.881, 20.746], [1.545, 0.163, 19.417], [1.46, 9.41, 21.024], [4.992, 5.412, 19.138], [10.216, 9.611, 19.111], [3.237, 6.587, 19.02], [10.289, 2.87, 20.513], [10.181, 5.516, 22.875], [1.429, 4.397, 23.16], [3.184, 0.26, 22.872], [3.182, 5.508, 22.866], [1.655, 5.433, 17.115], [10.184, 0.266, 22.864], [3.262, 1.333, 19.005], [1.356, 5.504, 19.026], [6.683, 6.984, 24.257], [1.431, 0.582, 24.685], [3.192, 9.352, 19.057], [4.902, 0.163, 19.502], [1.429, 3.024, 24.634], [10.096, 4.243, 19.066], [6.791, 6.613, 18.924], [4.928, 3.026, 24.638], [8.441, 5.456, 19.484], [3.181, 2.982, 22.678], [6.816, 4.102, 19.08], [6.687, 2.764, 20.56], [8.43, 5.836, 24.691], [1.428, 1.585, 20.822], [9.995, 6.756, 18.892], [4.827, 5.129, 17.185], [1.433, 4.144, 20.984], [10.182, 8.239, 22.678], [6.682, 8.237, 22.674], [6.682, 7.965, 20.538], [10.183, 6.986, 24.263], [4.933, 5.835, 24.68], [4.94, 9.384, 21.041], [10.184, 2.99, 22.677], [8.454, 4.121, 21.07], [3.183, 6.981, 24.253], [3.183, 8.234, 22.669], [10.184, 1.732, 24.258], [6.684, 0.265, 22.867], [6.684, 1.73, 24.262], [3.187, 2.79, 20.552], [8.586, 1.658, 20.481], [8.434, 0.583, 24.684], [1.432, 9.648, 23.156], [3.183, 1.731, 24.262], [10.169, 8.064, 20.508], [4.948, 4.113, 20.926], [8.432, 8.278, 24.63], [3.183, 7.913, 20.543], [4.932, 8.276, 24.628], [8.435, 3.024, 24.632], [4.932, 4.393, 23.159], [6.684, 5.512, 22.868], [8.433, 4.4, 23.162], [2.777, 2.722, 15.863], [6.633, 9.362, 19.019], [8.394, 9.406, 20.97], [1.435, 8.276, 24.629], [4.934, 9.647, 23.156], [6.545, 1.333, 19.034], [8.281, 0.114, 19.246], [1.435, 5.835, 24.686], [3.113, 4.056, 19.017], [6.678, 2.986, 22.681], [8.434, 6.87, 20.915], [1.365, 6.929, 20.639], [3.128, 4.16, 17.069], [6.225, 2.696, 16.831], [5.841, 9.328, 15.56], [2.16, 5.057, 14.264], [6.529, 6.28, 14.92], [8.423, 8.488, 16.569], [8.863, 0.617, 17.305], [0.282, 1.751, 18.586], [3.525, 7.844, 16.637], [4.028, 1.291, 11.168], [4.921, 1.599, 20.912], [4.854, 5.123, 12.139]]}, "structure_after_r2SCAN": {"cell_angstrom": [10.5, 10.5, 30.0], "elements": "O O Si O Si Si Si O O O O Si O O O O O O O Si O Si O Si O Si Si O O Si O Si O O O O O Si O O Si O Si Si O O Si O O O O Si Si O O O Si O Si O O O O O O O O Si O Si Si O Hf O O Hf O Hf O O Hf O Hf O O O O O Hf Hf O O Hf O O O O Hf O O Hf O O O O O O O Hf Hf O O O O Hf O Hf O Hf Hf O O Hf Hf Hf O O Hf O O Hf O Hf O O O O Hf O Hf O O O O O Mg Rb O Rb Rb Rb O O Rb Rb O Mg", "tags": "0111000110110110100101010110110110111100010001011111101100011000100111012211111112222121122112112121121111221221212222211222112122222111221121211111111111111", "positions_angstrom": [[1.367, 3.552, 9.34], [0.702, 4.878, 11.541], [6.974, 4.685, 9.822], [3.683, 0.308, 15.632], [2.68, 0.043, 7.545], [1.785, 3.06, 7.844], [7.221, 2.867, 6.229], [4.472, 9.779, 13.298], [4.897, 7.09, 12.845], [1.906, 1.447, 7.777], [6.366, 9.208, 11.67], [4.923, 8.571, 12.298], [5.672, 4.278, 8.932], [0.594, 10.526, 11.992], [2.114, 1.274, 13.873], [3.459, 10.0, 8.891], [1.382, 2.405, 11.682], [0.466, 3.497, 6.919], [2.461, 7.602, 8.871], [0.897, 1.39, 12.842], [6.526, 1.433, 5.828], [9.364, 7.561, 12.612], [8.234, 2.994, 7.581], [7.606, 9.828, 10.876], [9.153, 5.465, 6.851], [2.516, 1.442, 15.488], [9.437, 2.973, 14.565], [6.089, 9.77, 7.062], [8.234, 0.803, 11.105], [5.035, 10.412, 14.757], [8.081, 5.749, 9.17], [0.137, 9.23, 11.209], [5.411, 4.046, 13.793], [5.876, 3.805, 6.442], [1.199, 0.913, 16.348], [8.937, 8.869, 11.309], [6.59, 2.332, 12.201], [1.79, 3.816, 10.929], [10.291, 7.312, 8.164], [7.688, 7.738, 7.639], [4.943, 3.433, 7.752], [9.976, 2.914, 16.08], [8.811, 6.591, 7.972], [9.366, 3.856, 6.699], [3.839, 0.305, 6.397], [3.852, 8.636, 11.016], [5.399, 0.698, 6.794], [3.269, 4.251, 11.294], [9.011, 6.071, 12.104], [7.814, 2.973, 14.458], [8.861, 7.98, 13.993], [9.795, 4.673, 12.301], [7.887, 2.397, 11.254], [5.242, 8.067, 8.852], [9.085, 3.312, 11.83], [10.061, 1.742, 13.688], [3.756, 8.474, 9.423], [8.5, 3.417, 5.309], [6.584, 8.789, 8.229], [5.689, 1.398, 14.409], [10.003, 4.382, 13.905], [1.533, 9.385, 7.248], [3.312, 3.668, 7.542], [7.314, 9.8, 9.278], [7.571, 3.151, 9.906], [0.505, 9.265, 9.641], [5.182, 1.82, 7.984], [10.437, 1.682, 17.105], [6.482, 5.251, 11.188], [6.311, 2.746, 13.755], [1.046, 8.33, 8.427], [0.417, 7.9, 12.093], [8.735, 9.966, 23.207], [5.237, 0.901, 24.734], [5.278, 7.178, 20.78], [1.834, 0.466, 19.468], [1.762, 9.719, 21.069], [5.269, 5.706, 19.186], [10.514, 9.92, 19.164], [3.518, 6.883, 19.075], [10.567, 3.182, 20.578], [10.482, 5.834, 22.926], [1.73, 4.714, 23.211], [3.485, 0.578, 22.922], [3.483, 5.825, 22.916], [1.915, 5.671, 17.176], [10.485, 0.583, 22.914], [3.557, 1.642, 19.053], [1.641, 5.79, 19.114], [6.984, 7.301, 24.308], [1.732, 0.9, 24.735], [3.476, 9.653, 19.101], [5.192, 0.474, 19.571], [1.73, 3.342, 24.685], [10.375, 4.536, 19.117], [7.077, 6.92, 18.958], [5.229, 3.343, 24.689], [8.731, 5.774, 19.544], [3.482, 3.299, 22.729], [7.115, 4.398, 19.11], [6.983, 3.08, 20.61], [8.731, 6.153, 24.741], [1.703, 1.902, 20.846], [10.298, 7.062, 18.948], [5.064, 5.354, 17.226], [1.725, 4.46, 21.017], [10.483, 8.556, 22.728], [6.983, 8.554, 22.724], [6.967, 8.269, 20.591], [10.484, 7.304, 24.313], [5.234, 6.152, 24.73], [5.234, 9.681, 21.087], [10.485, 3.307, 22.727], [8.739, 4.437, 21.115], [3.484, 7.298, 24.304], [3.484, 8.551, 22.72], [10.485, 2.05, 24.309], [6.985, 0.582, 22.917], [6.984, 2.048, 24.312], [3.478, 3.087, 20.613], [8.879, 1.972, 20.529], [8.735, 0.9, 24.735], [1.734, 9.965, 23.206], [3.484, 2.048, 24.313], [10.467, 8.372, 20.564], [5.241, 4.424, 20.954], [8.733, 8.595, 24.681], [3.477, 8.225, 20.597], [5.233, 8.593, 24.678], [8.736, 3.342, 24.683], [5.233, 4.71, 23.21], [6.984, 5.829, 22.919], [8.734, 4.717, 23.213], [2.944, 2.921, 15.848], [6.926, 9.669, 19.067], [8.687, 9.715, 21.014], [1.736, 8.594, 24.679], [5.235, 9.964, 23.206], [6.837, 1.642, 19.091], [8.57, 0.414, 19.32], [1.736, 6.152, 24.736], [3.394, 4.337, 19.072], [6.979, 3.303, 22.732], [8.726, 7.182, 20.961], [1.659, 7.235, 20.693], [3.359, 4.35, 17.128], [6.468, 2.965, 16.89], [5.926, 9.375, 15.505], [2.148, 5.32, 14.417], [6.528, 6.463, 15.063], [8.48, 8.739, 16.601], [9.086, 0.833, 17.327], [0.534, 2.029, 18.576], [3.525, 8.086, 16.709], [4.107, 1.34, 11.27], [5.216, 1.905, 20.97], [4.888, 5.159, 12.194]]}, "run_times": ["melt and quench of 2 cells with the learned potential PET-MAD, 64 runs (157 atoms): 2,213 to 6,063 s each on 4 vCPUs (AMD EPYC, Intel Xeon).", "r²SCAN relaxation, 122 runs (157 atoms): 121 to 1,077 s each on 16 vCPUs (AMD EPYC, Intel Xeon).", "HSE06 single point, 4 runs (157 atoms): 434 to 821 s each on 16 vCPUs (AMD EPYC, Intel Xeon)."]}